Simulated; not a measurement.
{"formula": "Cd4TeSe3", "space_group": "R3m", "property": "surface energy and band edges", "of": {"face": "(1 0 -1 1)", "terminations": ["Se, with Cd at 0.23 Å, Se at 0.96 Å, Cd at 1.19 Å and Te at 1.90 Å beneath it as cut", "Cd, with Se at 0.23 Å and Cd at 0.92 Å beneath it as cut"]}, "method": {"name": "r²SCAN+rVV10 on a slab", "program": "dft"}, "notes": ["The cut breaks 6.3 Cd–Se (2.66 to 2.67 Å) and 1.6 Cd–Te (2.77 Å) bonds per nm², for the two new faces together.", "The slab's two sides differ, so its energy and stress are their means, and any pair of numbers is in the order of the terminations.", "The slab is bare and stoichiometric. A learned potential (PET-OMat) chose its cut.", "The values leave out spin–orbit coupling.", "The remaining notes are on the crystal's structure and ground state.", "The ground state's two gaps alone don't show whether spin–orbit coupling has inverted the bands.", "With spin–orbit coupling a gap in r²SCAN+rVV10 is usually too narrow, unless the bands are inverted, so it needn't be nearer the real one than the gap without."], "caution": "Some of these results are doubtful; see the notes after them.", "values": {"mean_surface_energy_J_per_m2": null, "ionisation_energy_eV": null, "electron_affinity_eV": null}, "structure": {"cell": {"a": 4.388, "c": 42.991}, "sites": [["Cd", "3a", 0, 0, 0], ["Cd", "3a", 0, 0, 0.2419], ["Cd", "3a", 0, 0, 0.4943], ["Cd", "3a", 0, 0, 0.747], ["Te", "3a", 0, 0, 0.3074], ["Se", "3a", 0, 0, 0.0612], ["Se", "3a", 0, 0, 0.5559], ["Se", "3a", 0, 0, 0.8085]], "relaxed_in": "r²SCAN+rVV10", "starting_structure": "a calculated one from the Alexandria database", "slab": {"atoms": 80, "thickness_A": 18.9, "surface_cell": {"a": 4.39, "b": 28.77, "gamma": 90.0}}}, "ground_state": {"method": "r²SCAN+rVV10", "program": "dft", "energy_above_hull_meV_per_atom": 14, "magnetic_order": "none"}, "notes_on_the_results": {"notes": ["As cut, the slab seems to have an electric field inside, from a polar cut or from charge that passes between its sides, and it wasn't relaxed. Another termination of this face needn't have one. Such a field tilts a slab's levels, and makes its energy depend on its thickness. So its figures are unreliable, and none is given as a value.", "The remaining notes are on the crystal's structure and ground state.", "Another structure of this formula, one from the Materials Project in space group Pmm2, lies 6 meV per atom below the crystal.", "In r²SCAN+rVV10, a gap as narrow as this crystal's is often half the real one, or less."], "on_the_method": {"known_error": "None applies, since it gives no value."}}, "run_times": {"this_property": ["The learned potential PET-OMat, first guess at the structure, which DFT may not use (8 atoms): 12 s on 4 vCPUs (Intel Xeon).", "The learned potential PET-OMat, screening and relaxations of candidate slabs, 4 runs (at most 128 atoms): from 43 s (1 face) to 3.4 min (13 faces) on 16 vCPUs (AMD EPYC), summing to 7.0 min.", "r²SCAN+rVV10 relaxation in a fixed cell, 4 runs (6 k-points, cell with vacuum): from 57 s (40 atoms, 4 steps) to 2.1 min (64 atoms, 4 steps) on 16 vCPUs (AMD EPYC), summing to 6.2 min.", "r²SCAN+rVV10 single point, 20 runs: from 18 s (8 atoms, 224 k-points) to 15 min (64 atoms, 32 k-points, cell with vacuum) on 16 vCPUs, summing to 58 min.", "r²SCAN+rVV10 single point, 3 runs: from 31 s (8 atoms, 128 k-points) to 81 s (16 atoms, 63 k-points) on 4 vCPUs (AMD EPYC), summing to 2.5 min.", "r²SCAN+rVV10 single point with band energies, 2 runs (64 atoms, cell with vacuum): 4.6 min (8 k-points, bands at 17 k-points) and 4.8 min (14 k-points, bands at 15 k-points) on 16 vCPUs (AMD EPYC).", "r²SCAN+rVV10 single point with band energies (8 atoms, 100 k-points, bands at 1 k-point): 12 s on 4 vCPUs (AMD EPYC).", "HSE06 single point (8 atoms, 100 k-points): 27 s on 16 vCPUs (AMD EPYC).", "HSE06 single point (40 atoms, 6 k-points, cell with vacuum): 29 min on 32 vCPUs (AMD EPYC).", "HSE06 single point (40 atoms, 4 k-points, cell with vacuum): 51 min on 16 vCPUs (AMD EPYC).", "Together these used 51 vCPU-hours.", "These runs were for 6 cuts of its faces together."]}}